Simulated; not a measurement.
{"formula": "Rb2PbO2", "space_group": "P-1", "property": "Bader charges", "method": {"name": "r²SCAN+rVV10, with Bader's analysis of the density", "program": "our DFT code", "known_error": "In our tests on over 100 crystals, our DFT code's and VASP's mean charges of an element differed by 0.01 e in the median, and by about 0.3 e at most, in perchlorates, where our DFT code's match a calculation with all the electrons."}, "notes": ["A Bader charge is not an oxidation state: in a salt it's usually smaller, and in an alloy it also counts how the atoms share the space.", "Our own script averages the atoms' charges, and gives any maximum of the density on a bond between two like atoms of a non-metal or metalloid to those atoms.", "The values leave out spin–orbit coupling.", "The remaining notes are on the crystal's structure and ground state.", "The gap in r²SCAN+rVV10 is typically 20 to 30% too narrow, by our tests."], "caution": "The crystal's structure or ground state is in some doubt; see the notes after the results.", "values": {"mean_charges_e": {"Rb": 0.81, "Pb": 0.99, "O": -1.3}, "mean_basin_volumes_Å3": {"Rb": 27.0, "Pb": 33.0, "O": 17.4}}, "structure": {"cell": {"a": 7.516, "b": 7.693, "c": 10.283, "alpha": 84.52, "beta": 70.19, "gamma": 60.93}, "sites": [["Rb", "2i", 0.0671, 0.4479, 0.1738], ["Rb", "2i", 0.0682, 0.9398, 0.183], ["Rb", "2i", 0.2415, 0.2605, 0.496], ["Rb", "2i", 0.3897, 0.5725, 0.8655], ["Pb", "2i", 0.3043, 0.7103, 0.4707], ["Pb", "2i", 0.4051, 0.057, 0.8688], ["O", "2i", 0.0703, 0.2127, 0.9773], ["O", "2i", 0.1985, 0.594, 0.3519], ["O", "2i", 0.3399, 0.4868, 0.6272], ["O", "2i", 0.4953, 0.8067, 0.0089]], "relaxed_in": "r²SCAN+rVV10", "starting_structure": "a calculated one from the Materials Project"}, "ground_state": {"method": "r²SCAN+rVV10", "program": "our DFT code", "energy_above_hull_meV_per_atom": 0, "magnetic_order": "none"}, "notes_on_the_results": {"notes": ["The remaining notes are on the crystal's structure and ground state.", "Learned potentials relaxed some other structures of this formula and put them higher, and DFT didn't calculate them, so one may still be lower."]}, "run_times": {"this_property": ["Our DFT code, r²SCAN+rVV10 single point with Bader charges (20 atoms, 90 k-points): 24 s on 16 vCPUs (AMD EPYC)."]}}